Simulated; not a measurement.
{"formula": "Ca2Cu6P5", "space_group": "I4/mmm", "property": "phonon-limited electrical resistivity", "method": {"name": "Harmonic phonons and their coupling to the electrons by linear response in r²SCAN, without spin–orbit coupling, and then the Boltzmann equation, whose result our own script scales to the converged plasma energy", "program": "dft", "known_error": "In our tests it gave 0.35 to 1.6 times the measured resistivities of 37 compounds, and typically 0.85 times."}, "notes": ["The mesh of phonons stands for a supercell 12 Å wide. The electrons' smearing of 0.4 eV, with which the phonons were calculated, can hide a weak charge-density wave. For the sums over the Fermi surface, the phonons and their coupling were interpolated onto a much denser mesh.", "The resistivity that is given without an axis is the inverse of the conductivity's mean over directions, the mean free path is a mean too, and the plasma energy a root mean square.", "In our tests on 20 superconductors, λ in r²SCAN was typically 1.5 times the value inferred from experiment."], "caution": "Some of these results are doubtful; see the notes after them.", "values": {"resistivity_300K_microohm_cm": 39, "resistivity_by_axis_300K_microohm_cm": {"a": 33, "c": 58}, "resistivity_rise_300K_percent_per_K": 0.36, "resistivity_77K_microohm_cm": 7.1, "resistivity_of_8nm_wire_along_best_of_three_axes_300K_microohm_cm": 65, "current_weighted_mean_free_path_300K_nm": 10, "drude_lifetime_300K_fs": 13, "electronic_thermal_conductivity_by_wiedemann_franz_300K_W_per_m_K": 19, "plasma_energy_eV": 3.1, "plasma_energy_by_axis_eV": {"a": 3.4, "c": 2.2}, "root_mean_square_fermi_speed_1e6_m_per_s": 0.55, "states_of_both_spins_at_fermi_level_per_eV_per_atom": 0.17, "electron_phonon_coupling_lambda": 0.5, "transport_electron_phonon_coupling": 0.41, "phonon_energy_below_which_half_of_the_transport_coupling_lies_meV": 9.3, "phonon_energy_below_which_half_of_the_resistivity_at_77K_lies_meV": 7.4}, "structure": {"cell": {"a": 3.984, "c": 24.501}, "sites": [["Ca", "4e", 0, 0, 0.149], ["Cu", "4d", 0, 0.5, 0.25], ["Cu", "8g", 0, 0.5, 0.0536], ["P", "2a", 0, 0, 0], ["P", "4e", 0, 0, 0.3024], ["P", "4e", 0, 0, 0.3944]], "relaxed_in": "r²SCAN", "starting_structure": "a calculated one from the Materials Project"}, "measured": ["The measured resistivity is about 9 μΩ cm, at room temperature, by a four-probe method, on a polycrystal (Li et al., arXiv:1509.02508, 2015).", "A measured resistivity includes scattering by defects, and in a magnet by spins."], "ground_state": {"method": "r²SCAN", "program": "dft", "energy_above_hull_meV_per_atom": 1, "magnetic_order": "none"}, "notes_on_the_results": {"notes": ["In μΩ cm, the resistivity is 1207 times the transport coupling, λ_tr, over the square of the plasma energy in eV, times 0.96 for how fully 300 K excites the phonons, and times 0.76 for the rest: the current favours the states that scatter least, and the bands change within kT of the Fermi level. The rise with temperature and the value at 77 K are by Ziman's formula, which at 77 K lay 10 to 80% above the full Boltzmann equation in our tests.", "The wire is a square one along a, the best of three directions at right angles, whose walls scatter every electron diffusely. Wires in other directions may differ: in our two tests on cubic metals, they gave up to 7% more in NiAl, and about twice as much in ReO₃.", "The mean free path isn't scaled to the converged plasma energy, and its convergence with the mesh for the Fermi surface wasn't checked. With an eighth of the points on the mesh for the Fermi surface, the resistivity comes out 1% lower, and the wire's differs by 1%. The full mesh's density of states is within 3% of the converged one. The phonons' own mesh wasn't refined. The phonons were calculated directly at none of the wavevectors that would double the primitive cell, so an instability there could be missed."]}, "run_times": {"this_property": ["r²SCAN single point, 2 runs (13 atoms): 10 s (49 k-points) and 24 s (484 k-points) on 4 vCPUs (AMD EPYC).", "r²SCAN relaxation (13 atoms, 200 k-points, 3 steps): 7 s on 16 vCPUs (AMD EPYC).", "r²SCAN DFPT electron–phonon coupling with its ground state, Boltzmann resistivity and Eliashberg equations (13 atoms, 243 k-points, 9-point q-mesh, 4,608-point fine k- and q-mesh): 64 min on 60 vCPUs (Intel Xeon).", "Together these used 64 vCPU-hours."]}}